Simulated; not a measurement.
{"formula": "HgAsP", "space_group": "R3m", "property": "barrier to an ion's migration", "of": {"ion": "P", "charge": -3, "mechanism": "interstitial", "path": "the easiest"}, "method": {"name": "a search for hops in the learned potential PET-MAD, which gave no path to be calculated in r²SCAN+rVV10", "program": "UPET 0.3.1 and ASE 3.30", "known_error": "For insulators' own interstitials we have compared only four barriers with measurements, and plain r²SCAN was 0.2 to 0.4 eV too low for F in three fluorites, and 0.06 for Ag in AgBr."}, "notes": ["Within one search, any second potential only recalculates the energies, with no atom moved, and its figures aren't given here.", "The values leave out spin–orbit coupling.", "The remaining notes are on the crystal's structure and ground state.", "Without spin–orbit coupling, a narrow gap in r²SCAN+rVV10 of a compound of Sb, Te, Hg or Tl can be too wide as well as too narrow."], "structure": {"cell": {"a": 3.414, "c": 22.035}, "sites": [["Hg", "3a", 0, 0, 0], ["As", "3a", 0, 0, 0.4755], ["P", "3a", 0, 0, 0.2016]], "relaxed_in": "r²SCAN+rVV10", "starting_structure": "a calculated one from the Alexandria database"}, "values": {"barrier_eV": null}, "ground_state": {"method": "r²SCAN+rVV10", "program": "dft", "energy_above_hull_meV_per_atom": 62, "magnetic_order": "none"}, "notes_on_the_results": {"notes": ["No barrier is given, since in the learned potential PET-MAD the atoms round the interstitial rearrange too far for it to be followed from site to site, which can be a sign that the crystal itself is unstable. That rests on structures that the potential relaxed and DFT didn't."]}, "run_times": {"this_property": ["The learned potential PET-MAD, relaxations and nudged elastic bands for an interstitial's hops, unfinished (49 atoms): 2.1 h on 16 vCPUs (AMD EPYC)."]}}